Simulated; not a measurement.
{"formula": "EuFe2Si2", "space_group": "I4/mmm", "property": "relaxed structure and formation energy", "method": {"name": "r²SCAN", "program": "dft", "known_error": "On magnetic metals in our tests, it missed measured formation enthalpies by 0.08 eV per atom and volumes by 2% on average. Its competing phases and elements may have used one too. Put on one zero, their energies agreed within 0.13 meV per atom in nine of ten, but about one magnetic run in fifty ended in another state."}, "notes": ["A learned potential took the relaxation's first steps, and DFT finished it. No distortion of lower symmetry was looked for, except any that an order of spins or orbitals brings, so the crystal may be unstable against one.", "The hull is built from a list of measured and predicted phases of these elements, in the same method. Most of those were relaxed by a learned potential and then loosely by DFT, which in a few left the potential's cell as it was.", "In our tests the cohesive energies of 22 transition metals missed by 0.4 eV per atom on average, and a compound carries its elements' errors in proportion.", "The states at the Fermi level are averaged over about 0.1 eV.", "Our list of phases has no other structure of this formula, so none was compared.", "r²SCAN can give a metal moments that are too large, or that the real one lacks, and can choose the wrong order."], "caution": "Some of these results are doubtful; see the notes after them.", "values": {"formation_energy_eV_per_atom": -0.385, "energy_above_hull_meV_per_atom": 32, "cohesive_energy_eV_per_atom": 4.55, "band_gap_eV": 0.0, "states_at_fermi_level_per_eV_per_atom": 0.67, "unenhanced_sommerfeld_coefficient_mJ_per_K2_per_mol_of_atoms": 1.57, "density_g_per_cm3": 6.51, "volume_Å3_per_atom": 16.31, "magnetic_order": "antiferromagnetic", "kind_of_order_is_decided_in_this_method": false, "net_moment_μB_per_formula_unit": 0.0, "dimensions_of_bonding": 3, "is_polar": false, "nearest_neighbours_Å": {"Fe–Si": 2.38, "Eu–Si": 3.07}, "neighbours": {"Eu": "8 Si at 3.07 Å and 8 Fe at 3.27 Å", "Fe": "4 Si at 2.38 Å, 4 Fe at 2.80 Å and 4 Eu at 3.27 Å", "Si": "4 Fe at 2.38 Å, 1 Si at 2.55 Å and 4 Eu at 3.07 Å"}, "shortest_distances_of_other_pairs_Å": {"Eu–Eu": 3.95}, "lowest_mixture_of_other_formulas": [{"formula": "Fe3Si", "space_group": "Pm-3n", "share_of_atoms": 0.533, "formation_energy_eV_per_atom": -0.217, "structure_is_from": "our own calculations"}, {"formula": "Eu3Si4", "space_group": "Immm", "share_of_atoms": 0.467, "formation_energy_eV_per_atom": -0.644, "structure_is_from": "Alexandria"}], "energy_above_that_mixture_meV_per_atom": 32}, "structure": {"cell": {"a": 3.953, "c": 10.437}, "sites": [["Eu", "2a", 0, 0, 0], ["Fe", "4d", 0, 0.5, 0.25], ["Si", "4e", 0, 0, 0.3778]], "relaxed_in": "r²SCAN", "before_relaxation": {"source": "a calculated one from the Materials Project", "space_group": "I4/mmm", "cell": {"a": 3.926, "c": 10.263}, "sites": [["Eu", "2a", 0, 0, 0], ["Fe", "4d", 0, 0.5, 0.25], ["Si", "4e", 0, 0, 0.3641]]}}, "notes_on_the_results": {"notes": ["The formation energy is relative to distorted bcc Eu (antiferromagnetic in r²SCAN), ferromagnetic bcc Fe and diamond Si.", "The Fe₃Si in the mixture lies 15 meV per atom below a measured form, which is in space group Fm-3m (COD 9015475).", "The relaxed crystal is itself among the listed phases, one from the Materials Project, and the Materials Project or the COD lists a sample in its space group.", "r²SCAN puts Eu's filled 4f levels too high, which narrows the gap of a compound of divalent Eu or closes it, and its volume can be 5% too small. It also binds trivalent Eu too weakly, by about 0.6 eV for each Eu atom beyond its usual error, in our test against measurement. r²SCAN puts the magnetic metals Cr, Fe and Co too low in energy beside many of their compounds, so one that has been made can seem unstable, most of all where that element is among its competing phases. In our tests, the formation energies of CoSb, Co₂P, Zr₂Co, HfCo₂, FeGe, FeSi and Cr₃Si lay about 0.1 to 0.2 eV per atom above measured ones, but those of Pt's alloys with Cr or Fe (CrPt₃, FePt, FePt₃ and Fe₃Pt) lay about as far below.", "The magnetic order is undecided, since the lowest states are too close to rank with confidence.", "In its magnetic order, a distortion strains the crystal by up to 1.6% and shifts atoms by up to 0.09 Å, which is averaged out in the structure that is given."]}, "run_times": {"relaxation_and_ground_state": ["r²SCAN single point, 10 runs (spin-polarised): from 8 s (5 atoms, 128 k-points) to 27 s (10 atoms, 288 k-points, light settings) on 4 vCPUs (AMD EPYC), summing to 2.6 min.", "r²SCAN single point, 9 runs (10 atoms, spin-polarised): from 8 s (288 k-points, light settings) to 18 s (588 k-points) on 16 vCPUs (AMD EPYC), summing to 1.9 min.", "r²SCAN relaxation, 3 runs (5 atoms, 512 k-points, spin-polarised): from 21 s (6 steps) to 37 s (10 steps) on 4 vCPUs, summing to 85 s.", "r²SCAN relaxation, 4 runs (10 atoms, spin-polarised): from 18 s (240 k-points, 7 steps) to 38 s (256 k-points, 8 steps) on 16 vCPUs (AMD EPYC), summing to 95 s.", "r²SCAN single point with band energies (10 atoms, 588 k-points, bands at 432 k-points, spin-polarised): 53 s on 16 vCPUs (AMD EPYC).", "Together these used 85 vCPU-minutes."]}}